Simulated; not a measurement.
{"formula": "Cs2GeTeS2", "space_group": "C2/m", "property": "relaxed structure and formation energy", "method": {"name": "r²SCAN+rVV10", "program": "dft"}, "notes": ["A learned potential took the relaxation's first steps, and DFT finished it. No distortion of lower symmetry was looked for, except any that an order of spins or orbitals brings, so the crystal may be unstable against one.", "The values with spin–orbit coupling rest on a further run, with no atom moved. All the others leave it out.", "The hull is built from a list of measured and predicted phases of these elements, in the same method. Most of those were relaxed by a learned potential and then loosely by DFT, which in a few left the potential's cell as it was.", "A label such as Cs1 counts that element's sites, in the structure's order.", "The formation energy is relative to bcc Cs, diamond Ge, trigonal Te and orthorhombic S₈.", "Our list of phases has no other structure of this formula, so none was compared.", "The gap in r²SCAN+rVV10 is typically 20 to 30% too narrow, by our tests."], "structure": {"cell": {"a": 14.049, "b": 7.428, "c": 10.291, "beta": 124.83}, "sites": [["Cs", "4i", 0.0694, 0, 0.3542], ["Cs", "4i", 0.267, 0, 0.1474], ["Ge", "4i", 0.3872, 0, 0.8229], ["Te", "4i", 0.4034, 0, 0.591], ["S", "4g", 0, 0.2736, 0], ["S", "4i", 0.2157, 0, 0.7732]], "relaxed_in": "r²SCAN+rVV10", "before_relaxation": {"source": "a calculated one, made by putting other elements into a structure from the Materials Project or the Crystallography Open Database and relaxing it with the learned potential PET-OMat", "space_group": "C2/m", "cell": {"a": 14.587, "b": 7.65, "c": 10.687, "beta": 125.88}, "sites": [["Cs", "4i", 0.0722, 0, 0.3659], ["Cs", "4i", 0.2707, 0, 0.1519], ["Ge", "4i", 0.3875, 0, 0.8281], ["Te", "4i", 0.4008, 0, 0.5995], ["S", "4g", 0, 0.2776, 0], ["S", "4i", 0.2198, 0, 0.7797]]}}, "values": {"formation_energy_eV_per_atom": -1.038, "energy_above_hull_meV_per_atom": 10, "cohesive_energy_eV_per_atom": 3.42, "band_gap_eV": 1.92, "gap_is_direct": false, "least_direct_gap_eV": 2.06, "density_g_per_cm3": 3.99, "volume_Å3_per_atom": 36.73, "magnetic_order": "none", "formation_energy_with_spin_orbit_eV_per_atom": -1.037, "band_gap_with_spin_orbit_eV": 1.86, "least_direct_gap_with_spin_orbit_eV": 1.95, "dimensions_of_bonding": 3, "is_polar": false, "nearest_neighbours_Å": {"Ge–S": 2.16, "Ge–Te": 2.52, "Cs–S": 3.43}, "neighbours": {"Cs1": "4 S (1 at 3.43, 1 at 3.56 and 2 at 3.78 Å) and 3 Te (2 at 3.74 and 1 at 3.86 Å) [distorted CsS₄Te₃ pentagonal bipyramid]", "Cs2": "5 S (1 at 3.49, 2 at 3.74 and 2 at 3.78 Å) and 2 Te at 3.80 and 3.81 Å", "Ge": "3 S (1 at 2.16 and 2 at 2.32 Å) and 1 Te at 2.52 Å [GeS₃Te tetrahedron, angles 93 to 118°]", "Te": "1 Ge at 2.52 Å and 5 Cs at 3.74 to 3.86 Å", "S1": "2 Ge at 2.32 Å (87° apart) and 4 Cs (2 at 3.74 and 2 at 3.78 Å)", "S2": "1 Ge at 2.16 Å and 5 Cs at 3.43 to 3.78 Å"}, "shortest_distances_of_other_pairs_Å": {"Ge–Ge": 3.18}, "lowest_mixture_of_other_formulas": [{"formula": "Cs2GeS3", "space_group": "C2/m", "share_of_atoms": 0.667, "formation_energy_eV_per_atom": -1.163, "structure_is_by_analogy": true}, {"formula": "Cs2GeTe4", "space_group": "Pnma", "share_of_atoms": 0.194, "formation_energy_eV_per_atom": -0.727, "structure_is_from": "the Materials Project"}, {"formula": "Cs3GeTe3", "space_group": "C2/c", "share_of_atoms": 0.13, "formation_energy_eV_per_atom": -1.011, "structure_is_from": "the Materials Project"}, {"formula": "Ge", "share_of_atoms": 0.009}], "energy_above_that_mixture_meV_per_atom": 10}, "notes_on_the_results": {"notes": ["Through its 1 Te and 3 S, Ge shares an edge with 1 Ge. That count leaves out Cs.", "No moments survive from a start with parallel spins.", "The band gap is indirect, from the zone-boundary point k = (1, 0, 0) to the zone-boundary point k = (1, 0, −0.5). The least direct gap lies at a point near k = (0.66, 0, 0.08). Here k is in the reciprocal axes of the conventional cell."], "on_the_method": {"known_error": "On compounds with a large volume per atom in our tests, it missed measured formation enthalpies by 0.06 eV per atom and volumes by 1.7% on average. Its competing phases and elements may have used any of our builds. Put on one zero, their energies agreed within 0.13 meV per atom in nine of ten, but about one magnetic run in fifty ended in another state."}}, "run_times": {"relaxation_and_ground_state": ["r²SCAN+rVV10 single point, 2 runs (12 atoms): 13 s (18 k-points) and 35 s (24 k-points, spin-polarised) on 4 vCPUs (Intel Xeon).", "r²SCAN+rVV10 relaxation, 2 runs (12 atoms): 13 s (24 k-points, 7 steps) and 20 s (100 k-points, 2 steps) on 16 vCPUs (Intel Xeon).", "r²SCAN+rVV10 single point with band energies, 2 runs (12 atoms, 3×3×3 k-mesh): 12 s (bands at 32 k-points) and 39 s (bands at 67 k-points) on 16 vCPUs (Intel Xeon).", "r²SCAN+rVV10+SOC single point with band energies (12 atoms, 18 k-points, bands at 13 k-points): 16 s on 16 vCPUs (Intel Xeon).", "Together these used 30 vCPU-minutes."]}}